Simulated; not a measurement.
{"formula": "USbSe", "space_group": "P4/nmm", "property": "orbital make-up of the electronic states", "method": {"name": "r²SCAN+rVV10, with Löwdin's projections of the states", "program": "our DFT code", "known_error": "In our tests on 61 crystals, our DFT code and VASP agreed within 0.05 eV on a centre and 1 point on a share nine times in ten, but another choice of orbitals often changes a share by 10 to 60% of itself, and typically moves a centre by 0.1 eV, or by 0.3 for an early metal's d and 0.7 for a metal's p."}, "notes": ["Our DFT code projects the states on free atoms' orbitals, made orthogonal by Löwdin's method, and our own script averages over energy, so counts and shares are approximate.", "A shell's centre is the mean energy of the middle 80% of its filled states, over all its element's atoms, and its marks are the means around their 10% and 90% points. Its count includes its share of the bonds, so a formally empty shell has one too.", "Energies are from the Fermi level, and states are counted down to −12 eV, or −17 for U 6d, Sb 5s, Sb 5p and Se 4p. A shell may have gaps between its marks, so its centre is a mean and needn't be a level. Weight in a distant band can pull a mark far out, and the centre too.", "In reality the 5f states of U are much changed by spin–orbit coupling and by correlation, which are left out, so their figures are only a rough guide.", "Densities of states are of both spins, and are converged to about 5%, except beside narrow peaks and in dips. Those at the Fermi level are averaged over about 0.1 eV, so beside a steep edge they take in its tail.", "The rest of the states lies in shells that aren't named, such as most elements' outer s, or in no orbital, as between the atoms. Most metals' empty p shells aren't projected on, so their neighbours' counts and shares take in part of that weight.", "The d shell of U is wide enough to take in part of the neighbours' states, so its weight in the filled states and at the Fermi level can be too high.", "These states are calculated without spin–orbit coupling, which would split Sb 5p and Se 4p.", "The remaining notes are on the crystal's structure and ground state.", "A partly filled 5f shell has several states in r²SCAN, and a calculation can end in one that is up to 0.1 eV per atom above the lowest, with another gap and another ranking of the magnetic orders. In our tests, r²SCAN's volumes for metals with moments on uranium ran from 4% too small to 7% too large.", "DFT can miss strong correlation in the 5f bands of uranium, so the real states at the Fermi level may be quite different.", "r²SCAN+rVV10 can give a metal moments that are too large, or that the real one lacks, and can choose the wrong order."], "caution": "The crystal's structure or ground state is in some doubt; see the notes after the results.", "values": {"filled_shells": {"U 6d": {"electrons_per_atom": 2.3, "centre_eV": null, "lower_mark_eV": null, "upper_mark_eV": -1.4}, "U 5f": {"electrons_per_atom": 3.1, "centre_eV": -0.49, "lower_mark_eV": -2.1, "upper_mark_eV": -0.2}, "Sb 5s": {"electrons_per_atom": 1.6, "centre_eV": -9.52, "lower_mark_eV": -11.9, "upper_mark_eV": -4.2}, "Sb 5p": {"electrons_per_atom": 3.2, "centre_eV": -3.28, "lower_mark_eV": null, "upper_mark_eV": -1.3}, "Se 4p": {"electrons_per_atom": 4.4, "centre_eV": -3.63, "lower_mark_eV": -5.0, "upper_mark_eV": -2.2}}, "states_at_the_fermi_level_per_eV_per_atom": 0.57, "mean_states_per_eV_per_atom_in_ranges_from_the_fermi_level": {"−1.5 to 0 eV": 0.8, "−0.3 to 0 eV": 1.14, "0 to 0.3 eV": 0.3, "0 to 1.5 eV": 0.82}, "shares_at_the_fermi_level_percent": {"U 5f": 73, "Sb 5p": 14, "U 6d": 6, "Se 4p": 3, "Sb 5s": 3, "the rest": 1}, "states_at_the_fermi_level_per_eV_per_atom_of_its_element": {"U 6d": 0.1, "U 5f": 1.26, "Sb 5s": 0.043, "Sb 5p": 0.24, "Se 4p": 0.047}}, "structure": {"origin_choice": 2, "cell": {"a": 4.19, "c": 8.856}, "sites": [["U", "2c", 0.25, 0.25, 0.2904], ["Sb", "2a", 0.75, 0.25, 0], ["Se", "2c", 0.25, 0.25, 0.6292]], "relaxed_in": "r²SCAN+rVV10", "starting_structure": "a calculated one from the Materials Project"}, "ground_state": {"method": "r²SCAN+rVV10", "program": "our DFT code", "energy_above_hull_meV_per_atom": 0, "magnetic_order": "ferromagnetic", "kind_of_order_is_decided_in_this_method": false}, "notes_on_the_results": {"notes": ["Part of U 6d lies far down, among the s bands, which pull its lower mark down to −11.8 eV, and can pull its centre too, which comes out at −4.15 eV, so neither is given as a value.", "Part of Sb 5p lies far down, among the s bands, which pull its lower mark down to −7.6 eV, so that isn't given as a value.", "Within 1.5 eV of the Fermi level the density of states, per eV and atom and averaged over about 0.1 eV, is highest (2.37) at +1.40 eV. Within 1.5 eV of the Fermi level it is lowest (0.12) at −0.95 eV.", "The remaining notes are on the crystal's structure and ground state.", "The ground state's moments on uranium are the spins alone, without the orbital moments that spin–orbit coupling brings. The real moments on uranium, and their order, may be quite different, and in many such metals they vanish.", "The magnetic order is undecided, since the lowest states are too close to rank with confidence."]}, "run_times": {"this_property": ["Our DFT code, r²SCAN+rVV10 single point with density of states, 2 runs (6 atoms, 2,048-point k-mesh for the density of states, spin-polarised): 26 s (324 k-points) and 46 s (1,014 k-points) on 16 vCPUs (AMD EPYC)."]}}